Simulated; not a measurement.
{"formula": "Rb3TaTe4", "space_group": "I-43m", "property": "band gap", "method": {"name": "HSE06, without phonons or spin–orbit coupling, but for the values that name the coupling", "program": "dft", "known_error": "In our tests on 150 semiconductors to which it gave 1 to 4 eV, HSE06 missed the measured gap by 0.3 eV on average, and was up to about 1 eV too narrow in ionic ones."}, "notes": ["The change that spin–orbit coupling makes to the gap is from HSE06 made self-consistent with it.", "In our tests on 16 gaps under 4 eV, HSE06 with the coupling was 0.2 eV narrower than measured on average, and it can be 1 eV narrower in an ionic crystal."], "caution": "The crystal's structure or ground state is in some doubt; see the notes after the results.", "structure": {"cell": {"a": 8.732}, "sites": [["Rb", "6b", 0, 0.5, 0.5], ["Ta", "2a", 0, 0, 0], ["Te", "8c", 0.1736, 0.1736, 0.1736]], "relaxed_in": "r²SCAN+rVV10", "starting_structure": "a calculated one, made by putting other elements into a structure from the Materials Project or the Crystallography Open Database and relaxing it with the learned potential PET-OMat"}, "values": {"band_gap_eV": 2.01, "gap_type": "direct", "valence_top_at": "H", "conduction_bottom_at": "H", "least_direct_gap_eV": 2.01, "band_gap_with_spin_orbit_eV": 1.85, "least_direct_gap_with_spin_orbit_eV": 1.85}, "ground_state": {"method": "r²SCAN+rVV10", "program": "dft", "energy_above_hull_meV_per_atom": 42, "band_gap_eV": 1.59, "band_gap_with_spin_orbit_eV": 1.44, "magnetic_order": "none"}, "notes_on_the_results": {"notes": ["The remaining notes are on the crystal's structure and ground state.", "The crystal lies 42 meV per atom above another structure of this formula, one built by analogy with a form of Rb₃TaO₄, in space group Pnma."]}, "run_times": {"this_property": ["HSE06 single point with band energies, 2 runs (8 atoms, 3×3×3 k-mesh): 18 s (bands at 2 k-points) and 23 s (bands at 1 k-point) on 16 vCPUs (Intel Xeon).", "HSE06+SOC single point with band energies (8 atoms, 3×3×3 k-mesh, bands at 1 k-point): 2.9 min on 16 vCPUs (Intel Xeon).", "Together these used 58 vCPU-minutes."]}}